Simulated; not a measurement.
{"formula": "ZnRh2Te4", "space_group": "Fd-3m", "property": "band gap under pressure", "method": {"name": "r²SCAN+rVV10, from cells of slightly less and more volume with the shape and atoms relaxed, at 0 K", "program": "dft", "known_error": "In our tests of r²SCAN on nine mostly stiff crystals without moments, the gap's dE/d ln V was on average 1.0 eV from the measured one and its dE/dP 7 meV per GPa, though a soft crystal's error per GPa can be many times that."}, "notes": ["The remaining notes are on the crystal's structure and ground state.", "With spin–orbit coupling a gap in r²SCAN+rVV10 is usually too narrow, so it needn't be nearer the real one than the gap without."], "caution": "Some of these results are doubtful; see the notes after them.", "values": {"gap_slope_with_pressure_meV_per_GPa": null, "gap_slope_with_log_volume_eV": null, "least_direct_gap_slope_with_log_volume_eV": -1.09, "hydrostatic_bulk_modulus_GPa": 79.1}, "structure": {"origin_choice": 2, "cell": {"a": 11.166}, "sites": [["Zn", "8a", 0.125, 0.125, 0.125], ["Rh", "16d", 0.5, 0.5, 0.5], ["Te", "32e", 0.263, 0.263, 0.263]], "relaxed_in": "r²SCAN+rVV10", "starting_structure": "a calculated one from the Open Quantum Materials Database"}, "ground_state": {"method": "r²SCAN+rVV10", "program": "dft", "energy_above_hull_meV_per_atom": 52, "band_gap_eV": 0.13, "band_gap_with_spin_orbit_eV": 0.0, "magnetic_order": "none"}, "notes_on_the_results": {"notes": ["With 1% less and more volume (steps of 0.01 in ln V), and the shape and atoms relaxed, the pressure changes by +0.81 and −0.77 GPa, which is a bulk modulus of 79.1 GPa.", "The r²SCAN+rVV10 gap changes by −24 meV when squeezed and by −1 meV when stretched. Those make no single slope, as the bottom of the conduction bands moves to another k-point when stretched. The squeezed side alone gives a dE/d ln V of 2.44 eV and the stretched side −0.06, and neither counts as a result.", "The least direct gap changes by +11 meV when squeezed and by −11 meV when stretched, so its dE/d ln V is −1.09 eV and its dE/dP is 13.7 meV per GPa.", "Spin–orbit coupling closes the gap in r²SCAN+rVV10, so these values, which leave it out, may be far off.", "The remaining notes are on the crystal's structure and ground state.", "In r²SCAN+rVV10, a gap as narrow as this crystal's is often half the real one, or less.", "Spin–orbit coupling takes the ground state's density of states at the Fermi level from 0.00 to 0.22 per eV per atom."]}, "run_times": {"this_property": ["r²SCAN+rVV10 relaxation in a fixed cell, 3 runs (14 atoms, 5×5×5 k-mesh): from 6 s (2 steps) to 9 s (3 steps) on 16 vCPUs, summing to 24 s.", "r²SCAN+rVV10 single point with band energies, 3 runs (14 atoms, 4×4×4 k-mesh, bands at 35 k-points): 9 to 10 s each on 16 vCPUs (AMD EPYC), summing to 28 s.", "Together these used 14 vCPU-minutes."]}}